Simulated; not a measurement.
{"formula": "FeCoAlGe", "space_group": "F-43m", "property": "plasma frequency and Fermi velocity", "method": {"name": "r²SCAN", "program": "The DFT code and BoltzTraP2 26.3.1", "known_error": "In our tests on 28 metals, its plasma frequencies missed the measured ones by 13% in the median and were mostly too high, most of all in the magnets Fe and FeSn, at 1.7 and 2.6 times the measured."}, "notes": ["BoltzTraP2 interpolated the bands from 220 irreducible k-points. The sums over the Fermi surface are at 300 K, without spin–orbit coupling, averaged over magnetic domains. The plasma frequency is Drude's, unscreened. All electrons are taken to have one mean free path λ, which isn't calculated. Correlations that make electrons heavier are left out.", "These are the figures of the magnetic order that is given, and can change much with that order.", "The remaining notes are on the crystal's structure and ground state.", "r²SCAN puts the magnetic metals Cr, Fe and Co too low in energy beside many of their compounds, so one that has been made can seem unstable, most of all where that element is among its competing phases.", "r²SCAN can give a metal moments that are too large, or that the real one lacks, and can choose the wrong order."], "caution": "The crystal's structure or ground state is in some doubt; see the notes after the results.", "structure": {"cell": {"a": 5.692}, "sites": [["Fe", "4a", 0, 0, 0], ["Co", "4b", 0.5, 0.5, 0.5], ["Al", "4c", 0.25, 0.25, 0.25], ["Ge", "4d", 0.75, 0.75, 0.75]], "relaxed_in": "r²SCAN", "starting_structure": "a calculated one from the Alexandria database"}, "values": {"plasma_frequency_eV": 3.61, "rms_fermi_velocity_1e5_m_per_s": 5.53, "resistivity_times_mean_free_path_1e-16_ohm_m2": 21.7}, "ground_state": {"method": "r²SCAN", "program": "dft", "energy_above_hull_meV_per_atom": 160, "magnetic_order": "antiferromagnetic"}, "notes_on_the_results": {"notes": ["On their own k-mesh, these sums have 0.19 states per eV and atom at the Fermi level.", "The remaining notes are on the crystal's structure and ground state.", "In its magnetic order, a distortion strains the crystal by up to 1.8%, which is averaged out in the structure that is given."]}, "run_times": {"this_property": ["r²SCAN single point with band energies, 3 runs (8 atoms, 972 k-points, spin-polarised): from 12 s (bands at 90 k-points) to 23 s (bands at 320 k-points) on 16 vCPUs (AMD EPYC), summing to 52 s.", "BoltzTraP2, band interpolation and Boltzmann transport, 2 runs (8 atoms, 12 bands): 9 s (220 irreducible k-points) and 10 s (90 irreducible k-points) on 4 vCPUs (AMD EPYC).", "Together these used 15 vCPU-minutes."]}}